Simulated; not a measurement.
{"formula": "Co2VO3(PO4)", "space_group": "Cm", "property": "electronic permittivity and Born charges", "method": {"name": "HSE06 perturbation theory, with the ions held, on the structure from r²SCAN+U (U = 2.3 eV on Co and 1 eV on V), in its magnetic order", "program": "dft", "known_error": "In our tests of HSE06 on 15 magnetic insulators, beside four in which it gave no value or didn't finish, the electronic permittivity was typically 6% from the measured one, and no crystal's mean error was much over 10%, except in two compounds of Eu, whose values were 20 and 51% too high."}, "notes": ["The indices and the reflectance, at normal incidence, hold well below the gap and above the vibrations, and the polarisability is by Clausius and Mossotti's relation. A single permittivity is a mean over directions, and the single index and the reflectance follow from the mean electronic permittivity. The principal indices are listed lowest first, and the birefringence is their spread.", "Tensors have x along a and y in the plane of a and b, and a Born tensor is that of the atom at its site's listed position, with a row for each direction of the field. An element's sites are numbered in the structure's order.", "The structure's stability wasn't tested in HSE06.", "The remaining notes are on the crystal's structure and ground state.", "In our tests on oxides, the gap in r²SCAN with a U missed measured ones by 0.5 eV on average, and was about as often too wide as too narrow.", "r²SCAN+U can choose the wrong magnetic order, or give one to a crystal that really has none."], "caution": "The crystal's structure or ground state is in some doubt; see the notes after the results.", "structure": {"cell": {"a": 6.364, "b": 8.432, "c": 4.773, "beta": 102.69}, "sites": [["Co", "4b", 0, 0.1906, 0], ["V", "2a", 0.2526, 0, 0.5962], ["P", "2a", 0.722, 0, 0.4071], ["O", "2a", 0.1181, 0, 0.2426], ["O", "2a", 0.5227, 0, 0.5426], ["O", "2a", 0.9134, 0, 0.6725], ["O", "4b", 0.2224, 0.3501, 0.2265], ["O", "4b", 0.2575, 0.171, 0.7883]], "relaxed_in": "r²SCAN+U (U = 2.3 eV on Co and 1 eV on V)", "starting_structure": "a calculated one from the Open Quantum Materials Database"}, "values": {"electronic_permittivity": 3.99, "refractive_index": 2.0, "principal_refractive_indices": [1.972, 1.991, 2.03], "birefringence": 0.058, "reflectance_below_the_gap": 0.111, "electronic_polarisability_Å3_per_formula_unit": 14.9, "electronic_permittivity_tensor": [[3.89, 0, 0.01], [0, 3.97, 0], [0.01, 0, 4.12]], "born_charges_e": [{"site": "Co", "mean": 2.53, "tensor": [[2.4, -0.05, -0.05], [-0.33, 2.56, 0.02], [0.03, -0.36, 2.62]]}, {"site": "V", "mean": 4.89, "tensor": [[5.23, 0, -0.02], [0, 4.42, 0], [-0.33, 0, 5.0]]}, {"site": "P", "mean": 4.4, "tensor": [[5.25, 0, -0.39], [0, 3.98, 0], [-0.19, 0, 3.98]]}, {"site": "O1", "mean": -2.03, "tensor": [[-1.39, 0, -0.87], [0, -1.0, 0], [-0.8, 0, -3.71]]}, {"site": "O2", "mean": -2.41, "tensor": [[-5.06, 0, 1.14], [0, -0.91, 0], [1.17, 0, -1.27]]}, {"site": "O3", "mean": -2.06, "tensor": [[-2.5, 0, -0.7], [0, -1.52, 0], [-0.54, 0, -2.18]]}, {"site": "O4", "mean": -1.95, "tensor": [[-1.77, 0.08, 0.26], [0.03, -2.29, -0.85], [0.04, -0.89, -1.81]]}, {"site": "O5", "mean": -1.97, "tensor": [[-1.41, 0.08, 0.21], [0.06, -2.76, -1.47], [0.28, -1.46, -1.73]]}]}, "ground_state": {"method": "r²SCAN+U", "program": "dft", "energy_above_hull_meV_per_atom": 9, "magnetic_order": "ferromagnetic", "kind_of_order_is_decided_in_this_method": false}, "notes_on_the_results": {"notes": ["The remaining notes are on the crystal's structure and ground state.", "The magnetic order is undecided, since the lowest states are too close to rank with confidence."]}, "run_times": {"this_property": ["HSE06 single point (11 atoms, 36 k-points, spin-polarised): 1.8 min on 16 vCPUs (Intel Xeon).", "HSE06 DFPT permittivity and Born charges with their ground state (11 atoms, 36 k-points, further k-points of its own for the field's response, spin-polarised): 8.7 min on 16 vCPUs (Intel Xeon).", "Together these used 2.8 vCPU-hours."]}}